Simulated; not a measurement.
{"series": "On fluorinated α-Al₂O₃(0001), with 15.3 F per nm², MCl₃ hands one Cl to one Al atom, and leaves with one of the surface's halogen atoms", "what_changes": "the central atom M", "about": "These values are gathered from the members' own records, and the series may have further members that aren't given here. A pair of members is compared in the methods that have both. The methods disagree on it if two put it in opposite orders, each by more than any stated margin, and it's otherwise too close to tell if one is within that margin. Signs are counted likewise. A percentage is null where the mean size is within the margin. Agreement between methods doesn't show that they're right.", "quantities": [{"quantity": "the adsorption energy, in eV", "methods_and_checks": ["A model of a step in thermal atomic layer etching. Materials and reagents are varied systematically, so this pair needn't be a known or workable etch. A star marks what is bound to the surface. Each gas is the one written molecule, though some would condense or form dimers, as those of Al and Ga do strongly. Plane-wave PAW DFT on slabs in the DFT code, with no zero-point terms. A learned potential proposed the structures, r²SCAN+rVV10 converged them, and any other method is a single point on those. This sort missed our check against the temperatures at which chlorosilanes begin to exchange Cl for F on fluoride powders, which tests only an order. Over 14 cases, the path's highest point over the free reagent in r²SCAN+rVV10 put 16 of 22 like pairs (73%) in the measured order, where the mark was 75% and chance gives 50%. No other reagent or sort of surface was tested. Si(CH₃)₄, which doesn't react, lay above SiCl₄ on 5 of the 5 fluorides that have both values, where the mark was 5 of 6. No single step's measured barrier was found. RPBE has no dispersion term, so can put a state that dispersion binds, as it does a large adsorbed molecule, far too high. The methods' agreement is therefore also counted without it. A search with twice the effort and another seed led DFT to a highest saddle or a product over 0.1 eV lower in 8 of 28 repeated cases (by up to 1.19 eV), and to another sort of outcome in 3. On bare oxides alone, it found a lower one in 4 of 7. "], "members": [{"member": "Al", "note": "F* + AlCl₃ → Cl* + AlFCl₂. Its own record lists a doubt.", "r²SCAN+rVV10": -0.41, "HSE06-D3(BJ)": -0.52, "rev-vdW-DF2": -0.31, "RPBE": 0.36, "ωB97M-V": -0.44}, {"member": "B", "note": "F* + BCl₃ → Cl* + BFCl₂. Its own record lists a doubt.", "r²SCAN+rVV10": -0.3, "HSE06-D3(BJ)": -0.38, "rev-vdW-DF2": -0.26, "RPBE": 0.18, "ωB97M-V": -0.32}, {"member": "Ga", "note": "F* + GaCl₃ → Cl* + GaFCl₂. Its own record lists a doubt.", "r²SCAN+rVV10": -0.39, "HSE06-D3(BJ)": -0.51, "rev-vdW-DF2": -0.32, "RPBE": 0.21, "ωB97M-V": -0.41}], "agreement": {"margin": 0.03, "all methods but RPBE": {"on_each_member's_sign": {"agree": 3, "disagree": 0}, "on_each_pair's_order": {"agree": 2, "disagree": 0, "too_close_to_tell": 1}}, "all methods": {"on_each_member's_sign": {"agree": 0, "disagree": 3}, "on_each_pair's_order": {"agree": 0, "disagree": 1, "too_close_to_tell": 2}}, "HSE06-D3(BJ) against r²SCAN+rVV10": {"on_each_member's_sign": {"agree": 3, "disagree": 0}, "on_each_pair's_order": {"agree": 2, "disagree": 0, "too_close_to_tell": 1}, "mean_difference": -0.103, "mean_absolute_difference_as_percent_of_the_mean_size": 28.2, "mean_absolute_difference_in_changes_between_members_as_percent_of_their_mean_size": 36.4}, "rev-vdW-DF2 against r²SCAN+rVV10": {"on_each_member's_sign": {"agree": 3, "disagree": 0}, "on_each_pair's_order": {"agree": 2, "disagree": 0, "too_close_to_tell": 1}, "mean_difference": 0.07, "mean_absolute_difference_as_percent_of_the_mean_size": 19.1, "mean_absolute_difference_in_changes_between_members_as_percent_of_their_mean_size": 54.5}, "ωB97M-V against r²SCAN+rVV10": {"on_each_member's_sign": {"agree": 3, "disagree": 0}, "on_each_pair's_order": {"agree": 2, "disagree": 0, "too_close_to_tell": 1}, "mean_difference": -0.0233, "mean_absolute_difference_as_percent_of_the_mean_size": 6.4, "mean_absolute_difference_in_changes_between_members_as_percent_of_their_mean_size": 9.1}, "RPBE against r²SCAN+rVV10": {"on_each_member's_sign": {"agree": 0, "disagree": 3}, "on_each_pair's_order": {"agree": 0, "disagree": 1, "too_close_to_tell": 2}, "mean_difference": 0.617, "mean_absolute_difference_as_percent_of_the_mean_size": 168.2, "mean_absolute_difference_in_changes_between_members_as_percent_of_their_mean_size": 263.6}}}, {"quantity": "the reaction energy, in eV", "methods_and_checks": ["A model of a step in thermal atomic layer etching. Materials and reagents are varied systematically, so this pair needn't be a known or workable etch. A star marks what is bound to the surface. Each gas is the one written molecule, though some would condense or form dimers, as those of Al and Ga do strongly. Plane-wave PAW DFT on slabs in the DFT code, with no zero-point terms. A learned potential proposed the structures, r²SCAN+rVV10 converged them, and any other method is a single point on those. This sort missed our check against the temperatures at which chlorosilanes begin to exchange Cl for F on fluoride powders, which tests only an order. Over 14 cases, the path's highest point over the free reagent in r²SCAN+rVV10 put 16 of 22 like pairs (73%) in the measured order, where the mark was 75% and chance gives 50%. No other reagent or sort of surface was tested. Si(CH₃)₄, which doesn't react, lay above SiCl₄ on 5 of the 5 fluorides that have both values, where the mark was 5 of 6. No single step's measured barrier was found. RPBE has no dispersion term, so can put a state that dispersion binds, as it does a large adsorbed molecule, far too high. The methods' agreement is therefore also counted without it. A search with twice the effort and another seed led DFT to a highest saddle or a product over 0.1 eV lower in 8 of 28 repeated cases (by up to 1.19 eV), and to another sort of outcome in 3. On bare oxides alone, it found a lower one in 4 of 7. "], "members": [{"member": "Al", "note": "F* + AlCl₃ → Cl* + AlFCl₂. The surface after is in the lowest form that was found with the ligand on that atom, and not the path's own. Its own record lists a doubt.", "r²SCAN+rVV10": 0.92, "rev-vdW-DF2": 0.86, "RPBE": 1.08, "HSE06-D3(BJ)": 0.79, "ωB97M-V": 0.84}, {"member": "B", "note": "F* + BCl₃ → Cl* + BFCl₂. The surface after is in the lowest form that was found with the ligand on that atom, and not the path's own. Its own record lists a doubt.", "r²SCAN+rVV10": 0.54, "rev-vdW-DF2": 0.55, "RPBE": 0.76, "HSE06-D3(BJ)": 0.41, "ωB97M-V": 0.45}, {"member": "Ga", "note": "F* + GaCl₃ → Cl* + GaFCl₂. The surface after is in the lowest form that was found with the ligand on that atom, and not the path's own. Its own record lists a doubt.", "r²SCAN+rVV10": 1.5, "rev-vdW-DF2": 1.44, "RPBE": 1.62, "HSE06-D3(BJ)": 1.38, "ωB97M-V": 1.43}], "agreement": {"margin": 0.03, "all methods but RPBE": {"on_each_member's_sign": {"agree": 3, "disagree": 0}, "on_each_pair's_order": {"agree": 3, "disagree": 0}}, "all methods": {"on_each_member's_sign": {"agree": 3, "disagree": 0}, "on_each_pair's_order": {"agree": 3, "disagree": 0}}, "rev-vdW-DF2 against r²SCAN+rVV10": {"on_each_member's_sign": {"agree": 3, "disagree": 0}, "on_each_pair's_order": {"agree": 3, "disagree": 0}, "mean_difference": -0.0367, "mean_absolute_difference_as_percent_of_the_mean_size": 4.4, "mean_absolute_difference_in_changes_between_members_as_percent_of_their_mean_size": 7.3}, "HSE06-D3(BJ) against r²SCAN+rVV10": {"on_each_member's_sign": {"agree": 3, "disagree": 0}, "on_each_pair's_order": {"agree": 3, "disagree": 0}, "mean_difference": -0.127, "mean_absolute_difference_as_percent_of_the_mean_size": 12.8, "mean_absolute_difference_in_changes_between_members_as_percent_of_their_mean_size": 1.0}, "ωB97M-V against r²SCAN+rVV10": {"on_each_member's_sign": {"agree": 3, "disagree": 0}, "on_each_pair's_order": {"agree": 3, "disagree": 0}, "mean_difference": -0.08, "mean_absolute_difference_as_percent_of_the_mean_size": 8.1, "mean_absolute_difference_in_changes_between_members_as_percent_of_their_mean_size": 2.1}, "RPBE against r²SCAN+rVV10": {"on_each_member's_sign": {"agree": 3, "disagree": 0}, "on_each_pair's_order": {"agree": 3, "disagree": 0}, "mean_difference": 0.167, "mean_absolute_difference_as_percent_of_the_mean_size": 16.9, "mean_absolute_difference_in_changes_between_members_as_percent_of_their_mean_size": 10.4}}}]}